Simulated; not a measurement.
{"fragment": "Al(MeCp)I", "formula": "AlC6H7I", "abbreviations": {"MeCp": "methylcyclopentadienyl, C6H7"}, "face": "D0₂₃-ZrAl₃(110)", "about": "Part of a network of reactions for the thermal atomic layer deposition of ZrAl3 on itself. The slab was cut from the crystal at rev-vdW-DF2's lattice (a = 4.007, c = 17.296 Å), and is 8.6 Å thick, with its lowest 57% of atoms held and Al outermost. In rev-vdW-DF2 it had the lowest surface energy of 26 endings of 5 low-index faces that aren't polar, each in its smallest cell, at chemical potentials midway between those of the film's equilibria with its two neighbouring solids. In rev-vdW-DF2's tests of this slab with Cl, CO and an adatom, a finer k-mesh than the energies' moved an energy of adsorption by up to 0.03 eV (1.9%), a wider cell (where the site was the same) by 0.01 eV (0.7%), and more held layers by 0.05 eV (3.6%), where the percentages are of those energies' mean size. The film is taken to be this form of the crystal, though it may grow in another, or be amorphous.", "method": "Plane-wave PAW DFT. rev-vdW-DF2 made the structures and vibrations, from starts that learned potentials proposed, and r²SCAN+rVV10, optB88-vdW and RPBE are single points on those structures. optB88-vdW is close kin to rev-vdW-DF2, so their agreement shows little, and RPBE has no dispersion, so it binds large fragments too weakly. A star marks what is adsorbed. Each fragment is alone in its cell on a clean face, where a film that grows is crowded and rough. Energies are electronic, with no zero-point energy unless they say so. The slab is Al66Zr18, with its lowest 48 atoms held, in a cell of 1.47 nm² by 25 Å, with a dipole correction. Its k-mesh is 2×2 shifted for structures and 3×3 shifted for energies, which are extrapolated from a Gaussian smearing of 0.2 eV. Each energy had a search for lower electronic states. rev-vdW-DF2's also tested for a magnet, and the other methods have spin only where it found one. Free molecules and solids were relaxed in rev-vdW-DF2 too, in cells and meshes of their own, and each method has one cutoff for them and the slab. Atoms count as bonded within 1.22 times the sum of their covalent radii plus 0.1 Å, and hollows of different stacking aren't told apart. Wavenumbers are with the slab held still, so by the reduced mass the stretch of a bond to one of its atoms is too low, by up to about half where that atom is much the lighter.", "search": "The learned potential PET-MAD relaxed 112 starts, which were made by docking it at random sites. It then tried 96 changes to the lowest. Another learned potential relaxed 144 more starts. DFT relaxed 6 of the proposed structures. Its state came from none of those searches' starts, but from a second search or a saddle's descent.", "known_errors": ["Against 9 binding energies of H, O and small molecules on Ru, Rh and Ir, derived from measurements, the mean absolute error was 0.33 eV (29% of the mean size) in rev-vdW-DF2, 0.49 (43%) in r²SCAN+rVV10, 0.33 (29%) in optB88-vdW and 0.29 (25%) in RPBE. In rev-vdW-DF2, all of them were too strong. RPBE's error is mostly that of NH₃ and two alkanes, which it binds too weakly or not at all. In rev-vdW-DF2, 7 differences between them of over 0.2 eV (0.61 on average) were 25% off, and 100% had the right sign. So rev-vdW-DF2 missed our pass mark (0.2 eV and 25%, with differences under 50% off and 85% right in sign). Trends between faces are barely tested. No measured case had a halogen, a precursor or a large ligand, or was on Mo or a compound.", "In all 26 whole reactions that were checked against tabulated enthalpies (of metal halides, carbonyls and RuO₄), all four methods put the way from the gaseous precursor to the film too far uphill, by a mean 1.6 to 1.9 eV a molecule (47% to 57% of the mean size). Their spread doesn't show this error, and how it's shared among the steps is unknown.", "A random 75 early fragments were searched again, about three times as hard and from another seed. In rev-vdW-DF2 that found a state over 0.1 eV lower (3% of a mean formation energy) in 6 of them, by at most 0.8 eV. The larger ones among them had had about 50 to 65 starts on PET-MAD, where later ones have 112."], "first_starts_that_became_something_else_on_PET-MAD": {"Al(MeCp)* + I*": 54}, "formation_energy_eV": {"reaction": "Al(solid) + 6 CH4(g) + HI(g) → Al(MeCp)I* + 9 H2(g)", "rev-vdW-DF2": 3.49, "r²SCAN+rVV10": 4.26, "optB88-vdW": 3.36, "RPBE": 5.48, "range": "2.12 eV, 51% of their mean size (0.90 eV without RPBE)", "signs": "agree"}, "in_rev-vdW-DF2": {"bonded": "Al to 4 Al and 1 Zr; I to 1 Al", "bonds_to_the_slab_Å": {"Al1–Zr(s)": [2.7], "Al1–Al(s)": [2.84, 2.9, 3.06, 3.13], "I15–Al(s)": [2.78]}, "own_bonds_Å": {"C2–C6": 1.49, "C6–C7": 1.41, "C7–C9": 1.43, "Al1–C11": 2.48, "C9–C11": 1.39, "Al1–C13": 2.09, "C6–C13": 1.44, "C11–C13": 1.46, "Al1–I15": 2.94}, "bader_charge_e": -0.74, "bader_charges_e": {"Al1": 0.7, "C2": 0.02, "C6": -0.06, "C7": -0.2, "C9": -0.08, "C11": -0.17, "C13": -0.49, "I15": -0.71}, "work_function_eV": {"clean": 4.21, "with_it": 3.96}, "d_band_centre_of_the_bonded_atoms_when_clean_eV": 1.24, "largest_move_of_a_slab_atom_Å": 0.11, "poses_and_their_eV_above_it_on_the_structures_mesh": [["Al to 4 Al and 1 Zr; I to 1 Al", 0.0], ["Al to 4 Al and 1 Zr; C to 1 Al; I to 1 Al", 0.1], ["Al to 4 Al and 1 Zr; C to 1 Al; I to 1 Al", 0.12]], "structure_Å": "Al1 0.00 0.00 1.24; C2 1.58 2.94 2.89; H3 1.58 4.01 2.64; H4 2.32 2.44 2.24; H5 1.93 2.83 3.92; C6 0.21 2.35 2.73; C7 -0.96 3.01 2.31; H8 -1.03 4.07 2.07; C9 -2.07 2.11 2.45; H10 -3.11 2.36 2.22; C11 -1.60 0.89 2.93; H12 -2.19 0.02 3.19; C13 -0.15 1.00 3.08; H14 0.45 0.38 3.75; I15 -0.01 -2.59 2.64; Zr(s) 0.25 0.11 -1.44; Al(s) 2.80 -0.36 0.05; Al(s) 0.84 -2.41 0.00; Al(s) -2.39 0.64 -0.28; Al(s) -0.32 2.75 -0.22"}, "doubts": ["Some of these results are doubtful; see the notes after them."], "notes_on_the_results": {"doubts": ["In DFT 3 of its 6 starts didn't stay whole, and the lowest of those became Al(MeCp)* + I*, so this minimum may be a high and short-lived one, whose energy is no guide to how strongly the face binds it."]}, "run_times": ["a search for a fragment's poses with the learned potential PET-MAD (99 atoms): 1,754 s on 16 vCPUs (Intel Xeon).", "relaxations with a learned potential, and not DFT (99 atoms): 29 s on one shared H100.", "rev-vdW-DF2 relaxation of a slab, 7 runs (84 to 99 atoms): 34 to 909 s each on 16 vCPUs (AMD EPYC, Intel Xeon).", "rev-vdW-DF2 single point on a slab, with a search for lower electronic states, 3 runs (84 to 99 atoms): 63 to 302 s each on 16 vCPUs (AMD EPYC, Intel Xeon).", "r²SCAN+rVV10 single point on a slab, with a search for lower electronic states, 2 runs (84 to 99 atoms): 99 to 161 s each on 16 vCPUs (AMD EPYC).", "optB88-vdW single point on a slab, with a search for lower electronic states, 2 runs (84 to 99 atoms): 42 to 56 s each on 16 vCPUs (AMD EPYC).", "RPBE single point on a slab, with a search for lower electronic states, 2 runs (84 to 99 atoms): 28 to 31 s each on 16 vCPUs (AMD EPYC).", "rev-vdW-DF2 force constants of an adsorbate by finite differences in the DFT code, 3 runs (99 atoms): 394 to 1,281 s each on 16 vCPUs (AMD EPYC, Intel Xeon)."]}